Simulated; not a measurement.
{"series": "Core levels after a step on amorphous SiO₂ with 4.1 OH per nm²: first a precursor of Si binds at O–H and loses NMe₂ as HNMe₂; and in this step the grafted group loses NMe₂ as HNMe₂ to another O–H", "what_changes": "the rest of the precursor", "about": "These values are gathered from the members' own records, and the series may have further members that aren't given here. A pair of members is compared in the methods that have both. The methods disagree on it if two put it in opposite orders, each by more than any stated margin, and it's otherwise too close to tell if one is within that margin. Signs are counted likewise. A percentage is null where the mean size is within the margin. Agreement between methods doesn't show that they're right.", "quantities": [{"quantity": "Si 2p3/2 binding energy from the clean face's vacuum level, in eV", "methods_and_checks": ["Plane-wave PAW DFT in VASP 6.6.1, as the difference of total energies with and without a core hole, corrected on a surface for the hole's periodic images. Each functional takes the same structure, which r²SCAN+rVV10 in our DFT code relaxed, mostly from a learned potential's proposal. Each element's binding energies are tied to one measured line, so the functionals' agreement on their size shows little, and it's their changes between members that test them. The runs have a frozen core, and on our test molecules r²SCAN's 2p shifts of Al, Si, P and S were on average 6 to 7% larger than all-electron PySCF's, by up to 0.6 eV, and some metals' were off by as large a share or more. A small shift whose initial- and final-state parts nearly cancel can be off by a larger one. A member with unlike atoms of an element gives the sort that its note names. Unless the quantity names an element, that atom can be of another element from one member to the next, as the one that binds comes first. Outside metals each face has its own zero, its vacuum level, so a change of binding energy between faces includes that of their potentials, and spectra wouldn't show it as it stands. Members can differ in their site and coverage, and their own records have the known errors."], "members": [{"member": "SiH(NMe₂)₃", "note": "2p3/2 of Si in C2H7NSi, bonded to H and N, and to 2 O of the surface; its sort is unchecked against measurements", "r²SCAN": 107.79, "HSE06": 107.85, "PBEsol": 107.61}, {"member": "SiMe₂(NMe₂)₂", "note": "2p3/2 of Si in C2H6Si, bonded to 2 C, and to 2 O of the surface; its sort is unchecked against measurements", "r²SCAN": 107.66, "HSE06": 107.7, "PBEsol": 107.54}], "agreement": {"margin": 0.1, "all methods": {"on_each_member's_sign": {"agree": 2, "disagree": 0}, "on_each_pair's_order": {"agree": 0, "disagree": 0, "too_close_to_tell": 1}}, "HSE06 against r²SCAN": {"on_each_member's_sign": {"agree": 2, "disagree": 0}, "on_each_pair's_order": {"agree": 1, "disagree": 0}, "mean_difference": 0.05, "mean_absolute_difference_as_percent_of_the_mean_size": 0.0, "mean_absolute_difference_in_changes_between_members_as_percent_of_their_mean_size": 15.4}, "PBEsol against r²SCAN": {"on_each_member's_sign": {"agree": 2, "disagree": 0}, "on_each_pair's_order": {"agree": 0, "disagree": 0, "too_close_to_tell": 1}, "mean_difference": -0.15, "mean_absolute_difference_as_percent_of_the_mean_size": 0.1, "mean_absolute_difference_in_changes_between_members_as_percent_of_their_mean_size": 46.2}}}, {"quantity": "C 1s binding energy from the clean face's vacuum level, in eV", "methods_and_checks": ["Plane-wave PAW DFT in VASP 6.6.1, as the difference of total energies with and without a core hole, corrected on a surface for the hole's periodic images. Each functional takes the same structure, which r²SCAN+rVV10 in our DFT code relaxed, mostly from a learned potential's proposal. Each element's binding energies are tied to one measured line, so the functionals' agreement on their size shows little, and it's their changes between members that test them. The runs have a frozen core, and on our test molecules r²SCAN's 2p shifts of Al, Si, P and S were on average 6 to 7% larger than all-electron PySCF's, by up to 0.6 eV, and some metals' were off by as large a share or more. A small shift whose initial- and final-state parts nearly cancel can be off by a larger one. A member with unlike atoms of an element gives the sort that its note names. Unless the quantity names an element, that atom can be of another element from one member to the next, as the one that binds comes first. Outside metals each face has its own zero, its vacuum level, so a change of binding energy between faces includes that of their potentials, and spectra wouldn't show it as it stands. Members can differ in their site and coverage, and their own records have the known errors."], "members": [{"member": "SiH(NMe₂)₃", "note": "1s of C in C2H7NSi, bonded to 3 H and N; its sort is unchecked against measurements", "r²SCAN": 291.43, "HSE06": 291.46, "PBEsol": 291.38}, {"member": "SiMe₂(NMe₂)₂", "note": "1s of C in C2H6Si, bonded to 3 H and Si; its sort is unchecked against measurements", "r²SCAN": 290.11, "HSE06": 290.15, "PBEsol": 290.12}], "agreement": {"margin": 0.1, "all methods": {"on_each_member's_sign": {"agree": 2, "disagree": 0}, "on_each_pair's_order": {"agree": 1, "disagree": 0}}, "HSE06 against r²SCAN": {"on_each_member's_sign": {"agree": 2, "disagree": 0}, "on_each_pair's_order": {"agree": 1, "disagree": 0}, "mean_difference": 0.035, "mean_absolute_difference_as_percent_of_the_mean_size": 0.0, "mean_absolute_difference_in_changes_between_members_as_percent_of_their_mean_size": 0.8}, "PBEsol against r²SCAN": {"on_each_member's_sign": {"agree": 2, "disagree": 0}, "on_each_pair's_order": {"agree": 1, "disagree": 0}, "mean_difference": -0.02, "mean_absolute_difference_as_percent_of_the_mean_size": 0.0, "mean_absolute_difference_in_changes_between_members_as_percent_of_their_mean_size": 4.5}}}, {"quantity": "shift from the substrate's own line, of a surface atom that the species has changed, in eV", "methods_and_checks": ["Plane-wave PAW DFT in VASP 6.6.1, as the difference of total energies with and without a core hole, corrected on a surface for the hole's periodic images. Each functional takes the same structure, which r²SCAN+rVV10 in our DFT code relaxed, mostly from a learned potential's proposal. Each element's binding energies are tied to one measured line, so the functionals' agreement on their size shows little, and it's their changes between members that test them. The runs have a frozen core, and on our test molecules r²SCAN's 2p shifts of Al, Si, P and S were on average 6 to 7% larger than all-electron PySCF's, by up to 0.6 eV, and some metals' were off by as large a share or more. A small shift whose initial- and final-state parts nearly cancel can be off by a larger one. A member with unlike atoms of an element gives the sort that its note names. Unless the quantity names an element, that atom can be of another element from one member to the next, as the one that binds comes first. Outside metals each face has its own zero, its vacuum level, so a change of binding energy between faces includes that of their potentials, and spectra wouldn't show it as it stands. Members can differ in their site and coverage, and their own records have the known errors."], "members": [{"member": "SiH(NMe₂)₃", "note": "1s of surface O bonded to Si, and to Si of the species; its sort is unchecked against measurements", "r²SCAN": -0.08, "HSE06": -0.07, "PBEsol": -0.05}, {"member": "SiMe₂(NMe₂)₂", "note": "1s of surface O bonded to Si, and to Si of the species; its sort is unchecked against measurements", "r²SCAN": -0.22, "HSE06": -0.21, "PBEsol": -0.19}], "agreement": {"margin": 0.1, "all methods": {"on_each_member's_sign": {"agree": 1, "disagree": 0, "too_close_to_tell": 1}, "on_each_pair's_order": {"agree": 1, "disagree": 0}}, "HSE06 against r²SCAN": {"on_each_member's_sign": {"agree": 1, "disagree": 0, "too_close_to_tell": 1}, "on_each_pair's_order": {"agree": 1, "disagree": 0}, "mean_difference": 0.01, "mean_absolute_difference_as_percent_of_the_mean_size": 6.7, "mean_absolute_difference_in_changes_between_members_as_percent_of_their_mean_size": 0.0}, "PBEsol against r²SCAN": {"on_each_member's_sign": {"agree": 1, "disagree": 0, "too_close_to_tell": 1}, "on_each_pair's_order": {"agree": 1, "disagree": 0}, "mean_difference": 0.03, "mean_absolute_difference_as_percent_of_the_mean_size": 20.0, "mean_absolute_difference_in_changes_between_members_as_percent_of_their_mean_size": 0.0}}}]}